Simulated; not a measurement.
{"formula": "Ti6C4Sb", "space_group": "Cmcm", "property": "electric field gradients and quadrupole couplings", "method": {"name": "r²SCAN", "program": "dft", "known_error": "In our tests on 74 crystals, 83 quadrupole couplings of various elements lay typically 10% from the measured ones, and within 25% four times in five, though small ones can be far off."}, "notes": ["The gradients are for atoms at rest. Vzz is the tensor's principal value of largest size. A coupling is the size of eQVzz/h, for the isotope's tabulated quadrupole moment Q (Stone, IAEA, INDC(NDS)-0833, 2021). A site's number counts its element's sites in the structure's order.", "Spin–orbit coupling is left out, which can move the gradients at and beside Sb. In our tests it moved some heavy elements' by next to nothing, and Bi's in Bi₂Se₃ by over half."], "caution": "Some of these results are doubtful; see the notes after them.", "values": {"sites": {"Ti1": {"Vzz_1e21_V_per_m2": -3.14, "asymmetry": 0.42, "isotope": "49Ti", "quadrupole_coupling_size_MHz": 18.7, "highest_NQR_line_MHz": 3.94}, "Ti2": {"Vzz_1e21_V_per_m2": 5.53, "asymmetry": 0.65, "isotope": "49Ti", "quadrupole_coupling_size_MHz": 33.0, "highest_NQR_line_MHz": 6.77}, "Ti3": {"Vzz_1e21_V_per_m2": 3.4, "asymmetry": 0.14, "isotope": "49Ti", "quadrupole_coupling_size_MHz": 20.3, "highest_NQR_line_MHz": 4.35}, "Ti4": {"Vzz_1e21_V_per_m2": 3.72, "asymmetry": 0.85, "isotope": "49Ti", "quadrupole_coupling_size_MHz": 22.2, "highest_NQR_line_MHz": 4.39}, "C1": {"Vzz_1e21_V_per_m2": -0.21, "asymmetry": 0.31}, "C2": {"Vzz_1e21_V_per_m2": -1.25, "asymmetry": 0.17}, "Sb": {"Vzz_1e21_V_per_m2": 9.79, "asymmetry": 0.36, "Vzz_axis": "along a", "isotope": "121Sb", "quadrupole_coupling_size_MHz": 129, "highest_NQR_line_MHz": 37.6}}}, "structure": {"cell": {"a": 3.181, "b": 10.448, "c": 16.55}, "sites": [["Ti", "4a", 0, 0, 0], ["Ti", "4c", 0, 0.1269, 0.25], ["Ti", "8f", 0, 0.275, 0.575], ["Ti", "8f", 0, 0.4676, 0.1431], ["C", "8f", 0, 0.0916, 0.1201], ["C", "8f", 0, 0.3607, 0.0393], ["Sb", "4c", 0, 0.8352, 0.25]], "relaxed_in": "r²SCAN", "starting_structure": "a calculated one from the Alexandria database"}, "ground_state": {"method": "r²SCAN", "program": "dft", "energy_above_hull_meV_per_atom": 20, "magnetic_order": "none"}, "notes_on_the_results": {"notes": ["By Löwdin's projections, Sb's p orbital along the axis of Vzz holds 1.18 electrons, and the two across it 1.31 each on average. These counts move charge from anions to cations, so they compare only between sites with like neighbours, and to about 0.03 electron. In our tests an imbalance of under 0.2 electron followed the gradient poorly.", "At Ti1, Ti2, Ti3, Ti4, C1 and C2, a coarser mesh of k-points may change the gradient by up to a quarter, or by 0.04 × 10²¹ V/m² where it is small.", "Where the asymmetry is near 1, Vzz's sign and axis say little."]}, "run_times": {"this_property": ["r²SCAN single point with electric field gradients, 2 runs (22 atoms): 16 s (441 k-points) and 29 s (640 k-points) on 16 vCPUs (AMD EPYC).", "r²SCAN single point (22 atoms, 441 k-points): 28 s on 16 vCPUs (AMD EPYC).", "Together these used 19 vCPU-minutes."]}}